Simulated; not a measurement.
{"formula": "BaI2", "space_group": "P-62m", "property": "Seebeck coefficient against doping and temperature", "of": {"carriers": "electrons"}, "method": {"name": "Boltzmann equation at a constant relaxation time, on r²SCAN's bands with spin–orbit coupling and without rVV10", "program": "The DFT code and BoltzTraP2 26.3.1", "known_error": "In our only tests with gaps over 1 eV in r²SCAN, on three oxides and TiCoSb, whose gaps reach 2.2 eV, it fell short of all 14 measured coefficients, typically by a third."}, "notes": ["BoltzTraP2 interpolated the bands from 45 k-points that symmetry leaves distinct, and misses further points near the edges by about 3 meV.", "Each mass is that of one parabolic band with as many electrons and the same conductivity or Seebeck coefficient.", "The values without an axis are for grains of all orientations side by side.", "While one sign of carrier conducts, the coefficient depends on how the relaxation time changes with energy, and not on its length. The second set of values has scattering in proportion to the density of states, which in doped crystals missed measurements by more, nearly always falling short, and sometimes had the wrong sign.", "The highest power factor is sought among the dopings of 10¹⁷ to 10²¹ per cm³ that give the coefficient the carriers' own sign, and leave the Fermi level within 0.5 eV of the gap.", "Doping only moves the Fermi level in the static crystal's bands, which is crude at 10²¹ per cm³. Phonon drag and polarons are left out, and whether the crystal can be so doped or so heated isn't calculated.", "The remaining notes are on the crystal's structure and ground state.", "The gap of a halide in r²SCAN+rVV10 is typically 25 to 35% too narrow, by our tests.", "With spin–orbit coupling a gap in r²SCAN+rVV10 is usually too narrow, so it needn't be nearer the real one than the gap without."], "caution": "Some of these results are doubtful; see the notes after them.", "structure": {"cell": {"a": 9.151, "c": 5.142}, "sites": [["Ba", "1a", 0, 0, 0], ["Ba", "2d", "1/3", "2/3", 0.5], ["I", "3f", 0.4072, 0, 0], ["I", "3g", 0.7431, 0, 0.5]], "relaxed_in": "r²SCAN+rVV10", "starting_structure": "a calculated one from the Materials Project"}, "values": {"net_doping_per_cm3": [1e+18, 1e+19, 1e+20, 1e+21], "seebeck_coefficient_microvolt_per_K": {"300 K": [-415, -223, -73, null], "600 K": [-505, -309, -132, null], "900 K": [-558, -361, -176, null]}, "seebeck_coefficient_with_scattering_by_density_of_states_microvolt_per_K": {"300 K": [-365, -179, -46, null], "600 K": [-455, -260, -92, null], "900 K": [-506, -310, -128, null]}, "seebeck_coefficient_by_axis_microvolt_per_K": {"a": {"300 K": [-414, -223, -72, null], "600 K": [-503, -307, -130, null], "900 K": [-555, -358, -171, null]}, "c": {"300 K": [-416, -224, -76, null], "600 K": [-508, -312, -137, null], "900 K": [-564, -368, -183, null]}}, "conductivity_over_relaxation_time_1e18_per_ohm_m_s": {"300 K": [0.051, 0.51, 4.9, null], "600 K": [0.049, 0.49, 4.7, null], "900 K": [0.047, 0.47, 4.6, null]}, "conductivity_over_relaxation_time_by_axis_1e18_per_ohm_m_s": {"a": {"300 K": [0.049, 0.49, 4.6, null], "600 K": [0.047, 0.47, 4.5, null], "900 K": [0.045, 0.44, 4.3, null]}, "c": {"300 K": [0.055, 0.54, 5.3, null], "600 K": [0.054, 0.53, 5.2, null], "900 K": [0.052, 0.52, 5.2, null]}}, "fermi_level_above_the_conduction_band_bottom_eV": {"300 K": [-0.06, 0.01, 0.14, null], "600 K": [-0.17, -0.05, 0.12, null], "900 K": [-0.31, -0.13, 0.09, null]}, "conductivity_mass_in_electron_masses": {"300 K": [0.55, 0.56, 0.58, null], "600 K": [0.57, 0.57, 0.6, null], "900 K": [0.6, 0.6, 0.62, null]}, "seebeck_mass_in_electron_masses": {"300 K": [0.54, 0.54, 0.55, null], "600 K": [0.55, 0.55, 0.55, null], "900 K": [0.55, 0.55, 0.56, null]}, "highest_power_factor_over_relaxation_time_1e10_W_per_m_K2_s": {"300 K": 3.0, "600 K": 8.3, "900 K": 15}, "doping_at_that_power_factor_per_cm3": {"300 K": 3e+19, "600 K": 1e+20, "900 K": 2e+20}, "seebeck_coefficient_at_that_power_factor_microvolt_per_K": {"300 K": -136, "600 K": -135, "900 K": -141}, "gap_of_these_bands_eV": 3.06}, "ground_state": {"method": "r²SCAN+rVV10", "program": "dft", "energy_above_hull_meV_per_atom": 0, "magnetic_order": "none"}, "notes_on_the_results": {"notes": ["The bands have a gap of 3.06 eV, against a gap of 3.41 eV without spin–orbit coupling.", "Within 0.3 eV of their bottom, the conduction bands have minima at Γ (one valley).", "A null Seebeck coefficient at one doping is where the Fermi level would lie over 0.5 eV beyond the gap, which wasn't calculated."]}, "run_times": {"this_property": ["r²SCAN single point, 2 runs (9 atoms): 14 s (45 k-points) and 18 s (128 k-points) on 4 vCPUs (AMD EPYC).", "r²SCAN single point with band energies, 2 runs (9 atoms, 45 k-points): 15 s (bands at 9 k-points) and 34 s (bands at 45 k-points) on 4 vCPUs (AMD EPYC).", "r²SCAN+SOC single point with band energies, 3 runs (9 atoms, 45 k-points): from 11 s (bands at 5 k-points) to 33 s (bands at 44 k-points) on 16 vCPUs (AMD EPYC), summing to 64 s.", "BoltzTraP2, band interpolation and Boltzmann transport (9 atoms, 22 bands, 45 irreducible k-points): 5 s on 4 vCPUs (AMD EPYC).", "BoltzTraP2, band interpolation and search for valleys (9 atoms, 22 bands, 45 irreducible k-points): 3 s on 4 vCPUs (AMD EPYC).", "Together these used 23 vCPU-minutes."]}}